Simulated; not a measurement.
{"formula": "Cu2CrTi3S8", "space_group": "R-3m", "property": "magnetic moments under pressure", "method": {"name": "r²SCAN, from cells of slightly less and more volume with the shape and atoms relaxed, at 0 K", "program": "dft", "known_error": "In our tests of r²SCAN on three strongly magnetic metals, the net moment's fall with pressure was within 12% of the measured one in two of them, but three times too small in YFe₂, and in 29 crystals whose d ln m/d ln V was 1 or more, another meta-GGA found no magnetic order in half, and typically differed by a factor of two in the rest."}, "notes": ["The remaining notes are on the crystal's structure and ground state.", "Without a U, r²SCAN can turn an insulating sulfide or selenide with moments into a metal, as r²SCAN did GaV₄S₈ in our tests, though most such metals had no gap in HSE06 either.", "r²SCAN can give a metal moments that are too large, or that the real one lacks, and can choose the wrong order."], "caution": "The crystal's structure or ground state is in some doubt; see the notes after the results.", "values": {"log_moment_slope_with_log_volume": 2.87, "hydrostatic_bulk_modulus_GPa": 97.2}, "structure": {"cell": {"a": 7.005, "c": 17.423}, "sites": [["Cu", "6c", 0, 0, 0.3742], ["Cr", "3a", 0, 0, 0], ["Ti", "9d", 0.5, 0, 0.5], ["S", "6c", 0, 0, 0.2455], ["S", "18h", 0.1587, 0.8413, 0.0843]], "relaxed_in": "r²SCAN", "starting_structure": "a guess, made by putting other elements into another crystal's structure, and relaxing or resizing it with learned potentials"}, "ground_state": {"method": "r²SCAN", "program": "dft", "energy_above_hull_meV_per_atom": 2, "magnetic_order": "ferrimagnetic", "kind_of_order_is_decided_in_this_method": false}, "notes_on_the_results": {"notes": ["With 2% less and more volume (steps of 0.02 in ln V), and the shape and atoms relaxed, in the same magnetic order, the pressure changes by +2.02 and −1.86 GPa, which is a bulk modulus of 97.2 GPa. Each 1% of volume changes a by 0.34% and c by 0.32%.", "The integral of the spin density's size, which is 0.31 μB per atom, changes by −6.99% when squeezed and by +4.49% when stretched, so d ln m/d ln V is 2.87. The net moment changes by −0.225 and +0.124 μB per formula unit.", "The remaining notes are on the crystal's structure and ground state.", "The magnetic order is undecided, since the lowest states are too close to rank with confidence."]}, "run_times": {"this_property": ["r²SCAN relaxation in a fixed cell, 5 runs (28 atoms, 196 k-points, spin-polarised): from 37 s (1 step) to 71 s (4 steps) on 16 vCPUs (AMD EPYC), summing to 4.3 min."]}}